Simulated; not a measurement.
{"formula": "Bi2MgMnO6", "space_group": "P2_1/c", "property": "relaxed structure and formation energy", "method": {"name": "r²SCAN+U (U = 1.7 eV on Mn)", "program": "dft", "known_error": "On oxides and halides with a U in our tests, it missed measured formation enthalpies by 0.03 eV per atom and volumes by 1% on average. Its competing phases and elements may have used any of our builds. Put on one zero, their energies agreed within 0.13 meV per atom in nine of ten, but about one magnetic run in fifty ended in another state."}, "notes": ["A learned potential took the relaxation's first steps, and DFT finished it. No distortion of lower symmetry was looked for, except any that an order of spins or orbitals brings, so the crystal may be unstable against one.", "The values with spin–orbit coupling rest on a further run, with no atom moved and the spins started along c. All the others leave it out. In our tests on four compounds of Pb, formation energies lay 0.12 eV per atom below measured enthalpies on average without the coupling, and 0.03 below with it.", "The hull is built from a list of measured and predicted phases of these elements, in the same method. Most of those were relaxed by a learned potential and then loosely by DFT, which in a few left the potential's cell as it was.", "The energies of the metals with a U, and of O₂, F₂ and Cl₂, each have a shift that is fitted to measured formation enthalpies.", "A label such as O1 counts that element's sites, in the structure's order.", "The formation energy is relative to rhombohedral Bi, hcp Mg, Mn's fitted energy and O₂'s fitted energy.", "Our list of phases has no other structure of this formula, so none was compared.", "In our tests on oxides, the gap in r²SCAN with a U missed measured ones by 0.5 eV on average, and was about as often too wide as too narrow.", "r²SCAN+U can choose the wrong magnetic order, or give one to a crystal that really has none."], "values": {"formation_energy_eV_per_atom": -1.863, "energy_above_hull_meV_per_atom": 18, "band_gap_eV": 1.59, "gap_is_direct": false, "least_direct_gap_eV": 1.94, "density_g_per_cm3": 8.44, "volume_Å3_per_atom": 11.67, "magnetic_order": "antiferromagnetic", "kind_of_order_is_decided_in_this_method": true, "net_moment_μB_per_formula_unit": 0.0, "formation_energy_with_spin_orbit_eV_per_atom": -1.763, "band_gap_with_spin_orbit_eV": 1.49, "dimensions_of_bonding": 3, "is_polar": false, "nearest_neighbours_Å": {"Mn–O": 1.91, "Mg–O": 2.07, "Bi–O": 2.32}, "neighbours": {"Bi": "8 O at 2.32 to 2.78 Å [1 more O at 3.13 Å]", "Mg": "6 O (2 at 2.07, 2 at 2.09 and 2 at 2.10 Å) [MgO₆ octahedron, angles 86 to 94°]", "Mn": "6 O (2 at 1.91 and 4 at 1.92 Å) [MnO₆ octahedron]", "O1": "1 Mn at 1.92 Å, 1 Mg at 2.09 Å and 3 Bi (1 at 2.36, 1 at 2.52 and 1 at 2.74 Å)", "O2": "1 Mn at 1.92 Å, 1 Mg at 2.10 Å and 3 Bi (1 at 2.47, 1 at 2.51 and 1 at 2.78 Å)", "O3": "1 Mn at 1.91 Å, 1 Mg at 2.07 Å and 2 Bi at 2.32 and 2.40 Å"}, "shortest_distances_of_other_pairs_Å": {"Bi–Mg": 3.12, "Bi–Mn": 3.21, "Bi–Bi": 3.77, "Mg–Mn": 3.86}, "lowest_mixture_of_other_formulas": [{"formula": "Bi2O3", "space_group": "P2_1/c", "share_of_atoms": 0.4, "formation_energy_eV_per_atom": -1.373, "structure_is_from": "the Materials Project"}, {"formula": "Mg2MnO4", "space_group": "P4_122", "share_of_atoms": 0.35, "formation_energy_eV_per_atom": -2.598, "structure_is_by_analogy": true}, {"formula": "Bi3Mn3O11", "space_group": "Pn-3", "share_of_atoms": 0.17, "formation_energy_eV_per_atom": -1.637, "structure_is_by_analogy": true}, {"formula": "BiMn2O5", "space_group": "Pbam", "share_of_atoms": 0.08, "formation_energy_eV_per_atom": -1.814, "structure_is_from": "the Materials Project"}], "energy_above_that_mixture_meV_per_atom": 18}, "structure": {"cell": {"a": 5.365, "b": 5.633, "c": 9.407, "beta": 124.82}, "sites": [["Bi", "4e", 0.2332, 0.0549, 0.7406], ["Mg", "2a", 0, 0, 0], ["Mn", "2d", 0.5, 0, 0.5], ["O", "4e", 0.1726, 0.1884, 0.4667], ["O", "4e", 0.2567, 0.7225, 0.4515], ["O", "4e", 0.3444, 0.0298, 0.2605]], "relaxed_in": "r²SCAN+U (U = 1.7 eV on Mn)", "before_relaxation": {"source": "a calculated one from the Alexandria database", "space_group": "P2_1/c", "cell": {"a": 5.43, "b": 5.705, "c": 9.496, "beta": 124.81}, "sites": [["Bi", "4e", 0.2344, 0.0561, 0.7439], ["Mg", "2a", 0, 0, 0], ["Mn", "2d", 0.5, 0, 0.5], ["O", "4e", 0.1668, 0.1887, 0.4617], ["O", "4e", 0.2597, 0.717, 0.4501], ["O", "4e", 0.3495, 0.0306, 0.2596]]}}, "notes_on_the_results": {"notes": ["Through its 8 O, Bi shares faces with 1 Mg and 1 Mn, edges with 4 Bi, 2 Mg and 2 Mn, and corners with 6 Bi, 1 Mg and 1 Mn. Through its 6 O, Mg shares faces with 2 Bi, edges with 4 Bi, and corners with 2 Bi and 6 Mn. Through its 6 O, Mn shares faces with 2 Bi, edges with 4 Bi, and corners with 2 Bi and 6 Mg.", "The relaxed crystal is itself among the listed phases, one from Alexandria.", "Occupations of the d shells' natural orbitals, out of 1 for each spin, with U = 1.7 eV on Mn: Mn, majority 1.00, 0.99 × 2, 0.48, 0.47 and minority 0.32 × 2, 0.13 × 3.", "The band gap is indirect, from the zone-boundary point k = (0, 0.5, 0) to the zone-boundary point k = (0.5, 0.5, −0.5). The least direct gap lies at Γ. Here k is in the reciprocal axes of the conventional cell."]}, "run_times": {"relaxation_and_ground_state": ["The learned potential PET-OMat, first guess at the structure, which DFT may not use (20 atoms): 12 s on 4 vCPUs (AMD EPYC).", "r²SCAN+U single point, 6 runs (20 atoms): from 13 s (36 k-points, light settings) to 23 s (48 k-points, spin-polarised, light settings) on 4 vCPUs (AMD EPYC), summing to 2.0 min.", "r²SCAN+U single point, 9 runs (spin-polarised): from 8 s (20 atoms, 36 k-points, light settings) to 22 s (20 atoms, 168 k-points) on 16 vCPUs (AMD EPYC), summing to 2.2 min.", "r²SCAN+U relaxation (20 atoms, 36 k-points, spin-polarised, 6 steps): 15 s on 16 vCPUs (AMD EPYC).", "r²SCAN+U single point with band energies, 3 runs (20 atoms, spin-polarised): from 10 s (24 k-points, bands at 16 k-points) to 44 s (168 k-points, bands at 159 k-points) on 16 vCPUs (AMD EPYC), summing to 81 s.", "r²SCAN+U+SOC single point with band energies (20 atoms, 24 k-points, bands at 16 k-points): 19 s on 16 vCPUs (AMD EPYC).", "Together these used 75 vCPU-minutes."]}}